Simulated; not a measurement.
{"formula": "Th2Cu4GaSi3", "space_group": "P-4m2", "property": "optical response and colour of a metal", "method": {"name": "r²SCAN", "program": "dft", "known_error": "In our tests on 21 metals, its reflectance near 633 nm missed the measured one by 4 percentage points in the median, but by 19 to 28 in copper, TiN and AuAl₂, and in an earlier test by 38 in VN."}, "notes": ["The spectrum is that of independent particles, without local fields or spin–orbit coupling. The free electrons' damping isn't calculated, but taken as 0.1 eV. The transitions between bands are smeared by 0.1 eV, and their lifetimes, which would smooth peaks and dips, are left out.", "A reflectance is a flat surface's at normal incidence, and the colour is that of its mirror reflection in daylight. They and ε are means over polarisations. The film is free-standing and has that mean ε, and the sunlight is AM1.5G. The sphere is far smaller than the wavelength, and a value for a range is a mean over photon energy.", "r²SCAN puts the filled d bands of Cu too high, so any transitions from them begin too low, in a true metal by some tenths of an eV.", "The lowest plasmon is taken as the first energy at which ε₁ rises through zero with an ε₂ under 2, or under 5 if that zero is sharp. The strongest peak of energy loss can lie far higher. Over 8 eV ε₁ often grazes zero, so the plasmon can be many eV wide, and another zero could have counted. Its energy hasn't been tested against measurement."], "values": {"unscreened_plasma_energy_of_free_electrons_eV": 3.63, "least_unscreened_plasma_energy_over_polarisations_eV": 2.68, "polarisation_of_plasmon_and_onset": "across c", "lowest_plasmon_eV": 15.52, "interband_onset_eV": null, "reflectance_percent": {"450 nm": 51, "550 nm": 54, "633 nm": 53, "650 nm": 52}, "permittivity_at_633_nm": {"ε1": 5.5, "ε2": 23}, "interband_ε2": {"0.5 eV": 55, "0.75 eV": 33, "1 eV": 28, "1.25 eV": 25, "1.5 eV": 21, "2 eV": 23, "3 eV": 16, "5 eV": 9.7}, "colour_CIELAB": {"L*": 78, "a*": -2, "b*": 2, "C*": 3}, "sunlight_absorbed_by_an_opaque_piece_percent": 44, "daylight_through_a_10_nm_film_percent": 20, "width_of_hyperbolic_range_eV": 0.0, "absorption_of_a_small_sphere_in_water_um2_per_um3": {"400 to 700 nm": 13, "700 to 1350 nm": 5.6}, "mean_interband_ε2_from_800_to_2500_nm": 30}, "structure": {"cell": {"a": 4.123, "c": 9.867}, "sites": [["Th", "2g", 0, 0.5, 0.244], ["Cu", "1a", 0, 0, 0], ["Cu", "1b", 0.5, 0.5, 0], ["Cu", "2g", 0, 0.5, 0.6328], ["Ga", "1c", 0.5, 0.5, 0.5], ["Si", "1d", 0, 0, 0.5], ["Si", "2g", 0, 0.5, 0.8721]], "relaxed_in": "r²SCAN", "starting_structure": "a calculated one from the Alexandria database"}, "ground_state": {"method": "r²SCAN", "program": "dft", "energy_above_hull_meV_per_atom": 0, "magnetic_order": "none"}, "notes_on_the_results": {"notes": ["The free electrons' plasma energy is 3.63 eV (4.0 across c and 2.7 along c). The plasmon is given for light polarised across c, where the crystal conducts best. That polarisation's ε₁ first rises through zero at 1.40 eV, but with an ε₂ of 23 that is too damped to count as a plasmon. The lowest zero that is sharp, or has little loss, is the plasmon at 15.52 eV.", "For light polarised across c, the ε₂ of the transitions between bands is already over 1 at 0.3 eV, the lowest energy that is looked at, so no onset is given. A clear window, in which it stays under 1 just above the plasmon, is looked for only where the plasmon lies under 5 eV.", "At 633 nm, depending on the polarisation, it reflects 53% across c and 51% along c, a contrast of 3 points by the unrounded values.", "The absorption of a small sphere of it in water has no strong, clear peak between 0.5 and 5 eV, but rises to 48 μm² per μm³ by 5 eV. The sphere's plasmon needs ε₁ near −3.5 and a small ε₂.", "From 2.26 eV to 3.35 eV, ε₁ is negative for one polarisation and positive for another, and that is the widest of several such stretches. But to count as hyperbolic it has to be larger in size than ε₂ in both, and no such range is 0.05 eV wide. Within that stretch it comes nearest at 3.20 eV, where ε is −2.3 + 16i across c and 2.4 + 17i along c."]}, "run_times": {"this_property": ["r²SCAN single point with independent-particle optics (10 atoms, 384 k-points, 192-point k-mesh for the optics, 138 bands, k·p interpolation between the k-points): 2.2 min on 4 vCPUs (Intel Xeon)."]}}